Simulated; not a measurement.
{"formula": "Zn3MnSe4", "space_group": "I-42m", "property": "lattice thermal conductivity", "of": {"temperature_K": 600}, "method": {"name": "the phonons' Boltzmann equation with three-phonon, four-phonon and isotope scattering but none by spins, and wave-like tunnelling between branches, on forces from r²SCAN", "program": "The DFT code, phono3py 4.13 and FourPhonon 1.3, with our own scripts for the force constants", "known_error": "In our test of r²SCAN near 300 K on 44 crystals that are bonded in three dimensions, it lay typically 13% above single crystals' measured values and 50% above polycrystals', and one in ten was off by a factor of 2. None of those was a metal or a magnet, or held hydrogen."}, "notes": ["The crystal is taken as perfectly ordered, and any mixing of its elements on one kind of site, as in a solid solution, would usually lower the conductivity, and greatly if their masses differ widely.", "The conductivity is a mean over directions, for the perfect lattice as it is at 0 K, whether or not that survives to this temperature.", "The force constants were fitted to the forces in 68 randomly displaced supercells, with Born charges found by perturbation theory with PBEsol+U, on the crystal as relaxed in that, with a U of 3.9 eV on Mn.", "The strongest bonds set the cubic forces' share, which says little of a loosely held atom.", "The carriers' medians are weighted by the heat that each mode carries, and that of the free path needn't be the product of the other two. These medians follow whichever modes still carry the heat, so more scattering can raise them.", "Branches are counted from the lowest at each wavevector.", "The phonons' mesh has 1,210 wavevectors, and a listed mode's share of the heat is that of all its equivalent wavevectors together. The modes nearest Γ also stand for the longer waves that the mesh misses, so their shares, and those of the lowest frequencies, depend on the mesh. The four-phonon rates are sampled at random, so the lifetime and share of a mode that is scattered mostly that way can be far off.", "Tunnelling between branches is in the conductivity, and is left out of the shares of the heat and of the medians.", "An element's sites are numbered in the order in which the structure lists them.", "The heat capacity and the diffusivity too are the vibrations' alone.", "Wavevectors q are in the reciprocal axes of the conventional cell.", "The remaining notes are on the crystal's structure and ground state.", "r²SCAN can choose the wrong magnetic order, or give one to a crystal that really has none."], "caution": "The crystal's structure or ground state is in some doubt; see the notes after the results.", "structure": {"cell": {"a": 5.72, "c": 11.429}, "sites": [["Zn", "2a", 0, 0, 0], ["Zn", "4d", 0, 0.5, 0.25], ["Mn", "2b", 0, 0, 0.5], ["Se", "8i", 0.2444, 0.2444, 0.1273]], "relaxed_in": "r²SCAN", "starting_structure": "a guess, made by putting other elements into another crystal's structure, and relaxing or resizing it with learned potentials"}, "values": {"conductivity_W_per_m_K": 5.6, "conductivity_by_axis_W_per_m_K": {"a": 5.6, "b": 5.6, "c": 5.6}, "isotopically_pure_conductivity_W_per_m_K": 5.7, "conductivity_in_100_nm_grains_W_per_m_K": 3.3, "conductivity_by_axis_within_one_100_nm_grain_W_per_m_K": {"a": 3.3, "b": 3.3, "c": 3.2}, "frequency_below_which_heat_is_carried_in_100_nm_grains_cm-1": {"50%": 52, "90%": 117}, "percent_of_heat_by_the_lowest_three_branches_in_100_nm_grains": 61, "lattice_thermal_diffusivity_mm2_per_s": 3.2, "isochoric_heat_capacity_MJ_per_m3_K": 1.75, "heat_carriers": {"median_free_path_nm": 76, "median_speed_km_per_s": 2.3, "median_lifetime_ps": 30, "percent_of_heat_capacity_that_carries_half_the_heat": 0.88}, "frequency_below_which_heat_is_carried_cm-1": {"50%": 37, "90%": 99}, "percent_of_heat_by_frequency_cm-1": {"0 to 20": 14, "20 to 40": 40, "40 to 60": 21, "60 to 80": 9, "80 to 100": 7, "100 to 120": 4, "120 to 140": 2, "over 140": 4}, "percent_of_heat_by_branch": {"1": 29, "2": 23, "3": 24, "4": 1, "5": 2, "6": 3, "7 to 24": 17}, "modes_that_carry_the_most_heat": [{"branch": 3, "at": "q = (1/11, 0, 1/5)", "equivalent_wavevectors": 8, "frequency_cm-1": 35, "speed_km_per_s": 4.3, "lifetime_ps": 60, "percent_of_heat": 4.8}, {"branch": 3, "at": "q = (1/11, 0, 0)", "equivalent_wavevectors": 4, "frequency_cm-1": 21, "speed_km_per_s": 4.0, "lifetime_ps": 110, "percent_of_heat": 4.1}, {"branch": 3, "at": "q = (1/11, 1/11, 0)", "equivalent_wavevectors": 4, "frequency_cm-1": 33, "speed_km_per_s": 4.3, "lifetime_ps": 79, "percent_of_heat": 3.0}, {"branch": 2, "at": "q = (1/11, 0, 0)", "equivalent_wavevectors": 4, "frequency_cm-1": 14, "speed_km_per_s": 2.5, "lifetime_ps": 190, "percent_of_heat": 2.7}, {"branch": 1, "at": "q = (1/11, 0, 0)", "equivalent_wavevectors": 4, "frequency_cm-1": 12, "speed_km_per_s": 2.5, "lifetime_ps": 180, "percent_of_heat": 2.7}, {"branch": 3, "at": "q = (0, 0, 1/5)", "equivalent_wavevectors": 2, "frequency_cm-1": 24, "speed_km_per_s": 4.0, "lifetime_ps": 110, "percent_of_heat": 2.5}, {"branch": 1, "at": "q = (1/11, 0, 1/5)", "equivalent_wavevectors": 8, "frequency_cm-1": 14, "speed_km_per_s": 1.7, "lifetime_ps": 130, "percent_of_heat": 1.7}, {"branch": 1, "at": "q = (2/11, 1/11, 1/5)", "equivalent_wavevectors": 16, "frequency_cm-1": 26, "speed_km_per_s": 2.1, "lifetime_ps": 55, "percent_of_heat": 1.6}], "heat_capacity_weighted_anharmonic_linewidth_percent_of_frequency": 2.9, "that_linewidth_without_four_phonon_scattering_percent": 1.4, "cubic_forces_at_classical_thermal_displacements_percent_of_harmonic": 30, "four_phonon_percent_of_heat_carrying_phonons_scattering": 27, "tunnelling_percent_of_conductivity": 4}, "ground_state": {"method": "r²SCAN", "program": "dft", "energy_above_hull_meV_per_atom": 12, "magnetic_order": "antiferromagnetic"}, "notes_on_the_results": {"notes": ["The forces are those of the antiferromagnetic state that was calculated, at 0 K. Its spins then have less symmetry than the crystal, so the fit averages the force constants over their domains, and misses the harmonic forces by 0.9%. Heat that the spins carry is left out, and so is their scattering of phonons. That scattering would lower the lattice's part, above all where the spins are disordered. In our test at 300 K, MnF₂, MnO and MnTe, and NiO and Fe₂O₃ with a U, came out at 0.7 to 1.4 times their measured conductivities, but Cr₂O₃ at 3.4 times.", "The conductivity would be 41% higher without four-phonon scattering, and 1% lower in the relaxation-time approximation.", "Our own correction for the longest sound waves, which phono3py's mesh samples poorly, gives 12% of the conductivity.", "The grains' walls are taken to scatter every phonon. The conductivity in grains includes 0.23 W/(m K) of tunnelling, which was calculated again with the walls' scattering added to the modes' widths. The values by axis within one grain include tunnelling.", "Tunnelling isn't calculated again for the mean values without four-phonon scattering and with one isotope of each element, but is held at 0.23 W/(m K).", "By the fitted force constants, the lowest optical mode at Γ is 70 cm⁻¹, moving the atoms mostly perpendicular to c, with 44% of its kinetic energy on Zn (30% on Zn2 and 14% on Zn1), 42% on Se and 15% on Mn; and the lowest mode of the waves that double the cell, at q = (1/2, 1/2, 0), is 52 cm⁻¹, with 49% of its kinetic energy on Se and 46% on Zn (34% on Zn2 and 12% on Zn1). A mode can be low because its atoms are heavy, so these shares needn't show which atom is held most loosely.", "A separate calculation of its harmonic spectrum, by frozen waves, found no imaginary mode at its own wavevectors.", "The remaining notes are on the crystal's structure and ground state.", "Without a U, the gap in r²SCAN of a compound with moments on an open d shell can be several times too narrow."]}, "run_times": {"this_property": ["Drawing of randomly displaced supercells: 1 s on 4 vCPUs (AMD EPYC).", "r²SCAN single point, 72 runs (spin-polarised): from 22 s (48 atoms, 6 k-points) to 2.0 min (80 atoms, 12 k-points) on 16 vCPUs (AMD EPYC), summing to 60 min.", "PBEsol+U single point (16 atoms, 30 k-points, spin-polarised): 20 s on 4 vCPUs (AMD EPYC).", "PBEsol+U single point (16 atoms, 120 k-points, spin-polarised): 19 s on 16 vCPUs (AMD EPYC).", "PBEsol+U relaxation (16 atoms, 30 k-points, spin-polarised, 5 steps): 13 s on 16 vCPUs (AMD EPYC).", "PBEsol+U single point with band energies, 2 runs (16 atoms, 120 k-points, spin-polarised): 20 s (bands at 11 k-points) and 24 s (bands at 67 k-points) on 16 vCPUs (AMD EPYC).", "PBEsol+U DFPT permittivity and Born charges with their ground state (16 atoms, 64 k-points, further k-points of its own for the field's response, spin-polarised): 2.4 min on 16 vCPUs (AMD EPYC).", "phono3py and FourPhonon, phonon Boltzmann transport with three-phonon scattering and randomly sampled four-phonon processes, after a fit of force constants to given forces (8 atoms, 1,210 three-phonon q-points): 2.8 min on 16 vCPUs (AMD EPYC).", "Together these used 18 vCPU-hours."]}}